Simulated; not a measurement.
{"formula": "C4H2KN3O", "space_group": "P2_1/c", "property": "band gap under pressure", "method": {"name": "r²SCAN+rVV10, from cells of slightly less and more volume with the shape and atoms relaxed, at 0 K", "program": "dft", "known_error": "In our tests of r²SCAN on nine mostly stiff crystals without moments, the gap's dE/d ln V was on average 1.0 eV from the measured one and its dE/dP 7 meV per GPa, though a soft crystal's error per GPa can be many times that."}, "notes": ["Its molecules, chains or layers are only weakly bound to one another, so the modulus, and any slope per GPa, is rough.", "The remaining notes are on the crystal's structure and ground state.", "The gap in r²SCAN+rVV10 is typically 20 to 30% too narrow, by our tests."], "caution": "Some of these results are doubtful; see the notes after them.", "structure": {"cell": {"a": 8.175, "b": 3.748, "c": 19.017, "beta": 94.06}, "sites": [["K", "4e", 0.153, 0.1825, 0.0962], ["C", "4e", 0.167, 0.229, 0.325], ["C", "4e", 0.2432, 0.5616, 0.9365], ["C", "4e", 0.2938, 0.0992, 0.3757], ["C", "4e", 0.4592, 0.1428, 0.3656], ["O", "4e", 0.0183, 0.1936, 0.3365], ["N", "4e", 0.1932, 0.6939, 0.9861], ["N", "4e", 0.2111, 0.117, 0.7655], ["N", "4e", 0.4038, 0.6873, 0.1459], ["H", "4e", 0.124, -0.0146, 0.7342], ["H", "4e", 0.3293, 0.0621, 0.758]], "relaxed_in": "r²SCAN+rVV10", "starting_structure": "a measured one from the Crystallography Open Database"}, "values": {"gap_slope_with_pressure_meV_per_GPa": -45.1, "gap_slope_with_log_volume_eV": 0.89, "least_direct_gap_slope_with_log_volume_eV": 0.85, "hydrostatic_bulk_modulus_GPa": 19.6}, "ground_state": {"method": "r²SCAN+rVV10", "program": "dft", "energy_above_hull_meV_per_atom": 193, "band_gap_eV": 4.13, "magnetic_order": "none"}, "notes_on_the_results": {"notes": ["With 2% less and more volume (steps of 0.02 in ln V), and the shape and atoms relaxed, the pressure changes by +0.41 and −0.37 GPa, which is a bulk modulus of 19.6 GPa. Each 1% of volume changes a by 0.16%, b by 0.59% and c by 0.23%, and the angles too.", "The r²SCAN+rVV10 gap changes by −18 meV when squeezed and by +17 meV when stretched, so dE/d ln V is 0.89 eV and dE/dP is −45.1 meV per GPa.", "The least direct gap changes by −20 meV when squeezed and by +14 meV when stretched, so its dE/d ln V is 0.85 eV and its dE/dP is −43.4 meV per GPa.", "A slope of under 1 eV in the volume is within the method's error, so even its sign is unsure."]}, "run_times": {"this_property": ["r²SCAN+rVV10 relaxation in a fixed cell, 9 runs (44 atoms, 72 k-points): from 17 s (1 step) to 50 s (8 steps) on 16 vCPUs (AMD EPYC), summing to 4.9 min.", "r²SCAN+rVV10 single point with band energies, 3 runs (44 atoms, 16 k-points, bands at 41 k-points): 13 to 16 s each on 16 vCPUs (AMD EPYC), summing to 44 s.", "Together these used 90 vCPU-minutes."]}}